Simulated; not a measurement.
{"formula": "CuBSeS", "space_group": "I2_12_12_1", "property": "infrared spectrum", "method": {"name": "r²SCAN, from the harmonic vibrations at Γ and the Born charges", "program": "dft", "known_error": "In our tests of r²SCAN on 200 measured infrared and Raman lines of 41 crystals, half of the frequencies were within 1.6% and nine in ten within 7%, soft ones worst, but no intensity was compared with a measurement."}, "notes": ["By symmetry, the optical modes are 4A, seen in Raman spectra alone; and 5B1 + 6B2 + 6B3, seen in both Raman and infrared spectra.", "Only a few kinds of bond are examined in naming a mode's motion, so it may also stretch others.", "The lines are at their harmonic, transverse frequencies. Stability away from Γ wasn't calculated. Intensities are areas, averaged over directions and for a mole of the formula as it's written. A relative one has the largest as 100, and is null where symmetry forbids the line. Brackets give the direction of the field that is absorbed. Only the main shares of the kinetic energy are given.", "The remaining notes are on the crystal's structure and ground state.", "r²SCAN puts Cu's and Ag's filled d levels too high, so such a compound's gap is typically 0.6 to 1.1 eV too narrow, and can close."], "values": {"infrared_active_lines": 17, "strongest_line_cm-1": 528, "its_intensity_km_per_mol": 410, "total_intensity_km_per_mol": 1126, "highest_polar_longitudinal_frequency_cm-1": 654, "lines": [{"frequency_cm-1": 75, "symmetry": "B2 (∥ b)", "relative_intensity": 0, "raman_active": true, "kinetic_energy": "Cu 71%, Se 21%"}, {"frequency_cm-1": 98, "symmetry": "B3 (∥ a)", "relative_intensity": 0, "raman_active": true, "kinetic_energy": "Cu 75%"}, {"frequency_cm-1": 120, "symmetry": "A", "relative_intensity": null, "raman_active": true, "kinetic_energy": "Cu 91%"}, {"frequency_cm-1": 145, "symmetry": "B1 (∥ c)", "relative_intensity": 0, "raman_active": true, "kinetic_energy": "Cu 53%, Se 31%"}, {"frequency_cm-1": 166, "symmetry": "B2 (∥ b)", "relative_intensity": 2, "raman_active": true, "kinetic_energy": "Se 48%, Cu 47%"}, {"frequency_cm-1": 179, "symmetry": "B3 (∥ a)", "relative_intensity": 3, "raman_active": true, "kinetic_energy": "Cu 70%"}, {"frequency_cm-1": 225, "symmetry": "B2 (∥ b)", "relative_intensity": 0, "raman_active": true, "kinetic_energy": "Se 62%, Cu 37%"}, {"frequency_cm-1": 234, "symmetry": "B1 (∥ c)", "relative_intensity": 0, "raman_active": true, "kinetic_energy": "Se 88%"}, {"frequency_cm-1": 236, "symmetry": "A", "relative_intensity": null, "raman_active": true, "kinetic_energy": "Se 92%"}, {"frequency_cm-1": 267, "symmetry": "B3 (∥ a)", "relative_intensity": 2, "raman_active": true, "kinetic_energy": "S 55%, Se 21%, Cu 17%"}, {"frequency_cm-1": 282, "symmetry": "B2 (∥ b)", "relative_intensity": 0, "raman_active": true, "kinetic_energy": "S 58%, Se 21%"}, {"frequency_cm-1": 306, "symmetry": "B3 (∥ a)", "relative_intensity": 0, "raman_active": true, "kinetic_energy": "S 86%"}, {"frequency_cm-1": 320, "symmetry": "B1 (∥ c)", "relative_intensity": 0, "raman_active": true, "kinetic_energy": "S 69%, Se 28%"}, {"frequency_cm-1": 353, "symmetry": "B1 (∥ c)", "relative_intensity": 5, "raman_active": true, "kinetic_energy": "S 79%"}, {"frequency_cm-1": 375, "symmetry": "A", "relative_intensity": null, "raman_active": true, "kinetic_energy": "S 96%"}, {"frequency_cm-1": 528, "symmetry": "B1 (∥ c)", "relative_intensity": 100, "raman_active": true, "kinetic_energy": "B 72%, S 26%", "motion": "stretches B–S and B–Se"}, {"frequency_cm-1": 537, "symmetry": "B2 (∥ b)", "relative_intensity": 12, "raman_active": true, "kinetic_energy": "B 95%", "motion": "stretches B–Se"}, {"frequency_cm-1": 548, "symmetry": "B3 (∥ a)", "relative_intensity": 11, "raman_active": true, "kinetic_energy": "B 87%", "motion": "stretches B–S"}, {"frequency_cm-1": 597, "symmetry": "A", "relative_intensity": null, "raman_active": true, "kinetic_energy": "B 97%", "motion": "stretches B–Se and B–S"}, {"frequency_cm-1": 609, "symmetry": "B3 (∥ a)", "relative_intensity": 69, "raman_active": true, "kinetic_energy": "B 90%", "motion": "stretches B–Se and B–S"}, {"frequency_cm-1": 632, "symmetry": "B2 (∥ b)", "relative_intensity": 69, "raman_active": true, "kinetic_energy": "B 85%", "motion": "stretches B–S"}]}, "structure": {"cell": {"a": 5.032, "b": 5.237, "c": 9.355}, "sites": [["Cu", "4c", 0, 0.25, 0.1079], ["B", "4c", 0, 0.25, 0.6181], ["Se", "4a", 0.2905, 0, 0.25], ["S", "4b", 0.25, 0.5593, 0]], "relaxed_in": "r²SCAN", "starting_structure": "a calculated one from the Open Quantum Materials Database"}, "ground_state": {"method": "r²SCAN", "program": "dft", "energy_above_hull_meV_per_atom": 37, "magnetic_order": "none"}, "notes_on_the_results": {"notes": ["The Born charges, as means over directions and each element's atoms, are 0.62 for Cu, 1.78 for B, −1.05 for Se and −1.35 for S. A line's dipole needn't follow from the mean Born charges, since their principal values run from −1.67 to −0.70 for Se and from −2.06 to −0.87 for S."]}, "run_times": {"this_property": ["r²SCAN DFPT Γ-point phonons, permittivity and Born charges with their ground state (8 atoms, 128 k-points, further k-points of its own for the field's response): 30 s on 16 vCPUs (AMD EPYC)."]}}